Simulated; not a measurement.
{"formula": "Mn3(P2O7)2", "space_group": "P1", "property": "relaxed structure and formation energy", "method": {"name": "r²SCAN+U (U = 1.7 eV on Mn)", "program": "dft", "known_error": "On oxides and halides with a U in our tests, it missed measured formation enthalpies by 0.03 eV per atom and volumes by 1% on average. Its competing phases and elements may have used any of our builds. Put on one zero, their energies agreed within 0.13 meV per atom in nine of ten, but about one magnetic run in fifty ended in another state."}, "notes": ["A learned potential took the relaxation's first steps, and DFT finished it. No distortion of lower symmetry was looked for, except any that an order of spins or orbitals brings, so the crystal may be unstable against one.", "The hull is built from a list of measured and predicted phases of these elements, in the same method. Most of those were relaxed by a learned potential and then loosely by DFT, which in a few left the potential's cell as it was.", "The energies of the metals with a U, and of O₂, F₂ and Cl₂, each have a shift that is fitted to measured formation enthalpies.", "A label such as Mn1 counts that element's sites, in the structure's order.", "The formation energy is relative to Mn's fitted energy, black P (measured enthalpies usually start from red P or else from white P, which lies higher) and O₂'s fitted energy.", "In our tests on oxides, the gap in r²SCAN with a U missed measured ones by 0.5 eV on average, and was about as often too wide as too narrow.", "r²SCAN+U can choose the wrong magnetic order, or give one to a crystal that really has none.", "With a U, an order of the d orbitals can distort a crystal far more than it really does."], "caution": "Some of these results are doubtful; see the notes after them.", "structure": {"cell": {"a": 6.952, "b": 8.376, "c": 10.713, "alpha": 73.92, "beta": 80.55, "gamma": 93.67}, "sites": [["Mn", "1a", 0, 0, 0], ["Mn", "1a", 0.0279, 0.9086, 0.4363], ["Mn", "1a", 0.0575, 0.5211, 0.467], ["Mn", "1a", 0.0637, 0.419, 0.9186], ["Mn", "1a", 0.4546, 0.4482, 0.2683], ["Mn", "1a", 0.6235, 0.9776, 0.6415], ["P", "1a", 0.159, 0.6582, 0.1034], ["P", "1a", 0.1788, 0.1947, 0.172], ["P", "1a", 0.2647, 0.189, 0.557], ["P", "1a", 0.2735, 0.6966, 0.6504], ["P", "1a", 0.8049, 0.7195, 0.2595], ["P", "1a", 0.822, 0.2457, 0.3538], ["P", "1a", 0.9064, 0.2403, 0.7321], ["P", "1a", 0.9143, 0.7606, 0.8016], ["O", "1a", 0.1097, 0.1705, 0.6892], ["O", "1a", 0.1415, 0.8015, 0.7292], ["O", "1a", 0.1627, 0.2184, 0.0247], ["O", "1a", 0.1716, 0.0143, 0.2432], ["O", "1a", 0.1804, 0.6988, 0.5255], ["O", "1a", 0.1852, 0.5531, 0.0083], ["O", "1a", 0.192, 0.0781, 0.4834], ["O", "1a", 0.2112, 0.8415, 0.0372], ["O", "1a", 0.2598, 0.594, 0.2236], ["O", "1a", 0.2673, 0.523, 0.7397], ["O", "1a", 0.2843, 0.3754, 0.4744], ["O", "1a", 0.3505, 0.3081, 0.1799], ["O", "1a", 0.4532, 0.145, 0.6049], ["O", "1a", 0.469, 0.8053, 0.6042], ["O", "1a", 0.6044, 0.6191, 0.306], ["O", "1a", 0.6346, 0.2915, 0.3063], ["O", "1a", 0.7408, 0.1183, 0.7278], ["O", "1a", 0.797, 0.0643, 0.441], ["O", "1a", 0.8045, 0.8169, 0.6854], ["O", "1a", 0.8079, 0.8975, 0.1804], ["O", "1a", 0.8777, 0.5712, 0.8644], ["O", "1a", 0.8816, 0.8574, 0.8991], ["O", "1a", 0.9008, 0.3641, 0.4214], ["O", "1a", 0.9113, 0.4178, 0.6516], ["O", "1a", 0.9111, 0.707, 0.3793], ["O", "1a", 0.9154, 0.2325, 0.8776], ["O", "1a", 0.9281, 0.6216, 0.1697], ["O", "1a", 0.9773, 0.2628, 0.2227]], "relaxed_in": "r²SCAN+U (U = 1.7 eV on Mn)", "before_relaxation": {"source": "a calculated one from the Materials Project", "space_group": "P1", "cell": {"a": 6.041, "b": 6.726, "c": 7.719, "alpha": 80.98, "beta": 73.63, "gamma": 75.88}, "sites": [["Mn", "1a", 0, 0, 0], ["Mn", "1a", 0.2333, 0.4789, 0.328], ["Mn", "1a", 0.4887, 0.943, 0.6718], ["P", "1a", 0.0398, 0.7786, 0.6398], ["P", "1a", 0.4725, 0.1676, 0.0167], ["P", "1a", 0.6113, 0.779, 0.2649], ["P", "1a", 0.8822, 0.1645, 0.412], ["O", "1a", 0.041, 0.9408, 0.4629], ["O", "1a", 0.1786, 0.5767, 0.5612], ["O", "1a", 0.1804, 0.8486, 0.754], ["O", "1a", 0.3097, 0.361, 0.0991], ["O", "1a", 0.3467, 0.0822, 0.8991], ["O", "1a", 0.4745, 0.0021, 0.1938], ["O", "1a", 0.4887, 0.6213, 0.2264], ["O", "1a", 0.5673, 0.7887, 0.4698], ["O", "1a", 0.6306, 0.1738, 0.5362], ["O", "1a", 0.7176, 0.1836, 0.9101], ["O", "1a", 0.7891, 0.7832, 0.7516], ["O", "1a", 0.8727, 0.7453, 0.1682], ["O", "1a", 0.8957, 0.1738, 0.2145], ["O", "1a", 0.9987, 0.3236, 0.4562]]}}, "values": {"formation_energy_eV_per_atom": -2.326, "energy_above_hull_meV_per_atom": 51, "band_gap_eV": 0.51, "gap_is_direct": false, "least_direct_gap_eV": 0.53, "density_g_per_cm3": 2.9, "volume_Å3_per_atom": 13.98, "magnetic_order": "ferromagnetic", "kind_of_order_is_decided_in_this_method": true, "net_moment_μB_per_formula_unit": 13.0, "dimensions_of_bonding": 3, "is_polar": true, "nearest_neighbours_Å": {"P–O": 1.49, "Mn–O": 1.87}, "neighbours": {"Mn1": "5 O at 2.04 to 2.20 Å [distorted MnO₅ square pyramid]", "Mn2": "6 O (5 at 1.99 to 2.18 and 1 at 2.73 Å) [2 more O at 3.26 to 3.29 Å]", "Mn3": "6 O (5 at 1.87 to 2.05 and 1 at 2.64 Å)", "Mn4": "5 O at 1.91 to 2.11 Å [MnO₅ square pyramid]", "Mn5 and Mn6": "5 O (4 at 1.88 to 1.92 and 1 at 2.18 to 2.23 Å) [distorted MnO₅ square pyramid]", "P1, P2, P3, P4, P5, P6, P7 and P8": "4 O at 1.49 to 1.62 Å", "O1, O2, O27 and O28": "2 P at 1.59 to 1.62 Å (128 to 141° apart)", "O3, O5, O11, O18, O25 and O26": "1 P at 1.53 to 1.58 Å and 2 Mn at 1.97 to 2.23 Å", "O4, O6, O7, O8, O10, O13, O14, O15, O17, O20, O21, O22 and O24": "1 P at 1.49 to 1.53 Å and 1 Mn at 1.89 to 2.11 Å (P–O–Mn 121 to 162°)", "O9 and O19": "1 P at 1.55 Å and 2 Mn (1 at 1.91 to 1.92 and 1 at 2.64 to 2.73 Å)", "O12, O16 and O23": "1 P at 1.51 Å and 1 Mn at 1.87 to 1.88 Å (P–O–Mn 148 to 164°)"}, "shortest_distances_of_other_pairs_Å": {"Mn–Mn": 3.19}, "lowest_mixture_of_other_formulas": [{"formula": "MnPO4", "space_group": "P2_1/c", "share_of_atoms": 0.571, "formation_energy_eV_per_atom": -2.34, "structure_is_by_analogy": true}, {"formula": "MnP2O6", "space_group": "C2/c", "share_of_atoms": 0.429, "formation_energy_eV_per_atom": -2.427}], "energy_above_that_mixture_meV_per_atom": 51}, "notes_on_the_results": {"notes": ["The crystal's relaxation began in space group P1 with 21 atoms in the primitive cell, and didn't keep that symmetry.", "Through their 5 O, Mn1 and Mn4 to Mn6 each share an edge with 1 Mn, and corners with 5 P. Through their 6 O, Mn2 and Mn3 each share edges with 2 Mn, and corners with 6 P. Through its 4 O, each P shares corners with 4 Mn and 1 P (P–O–P 128 to 141°).", "Another structure of this formula, one from the Materials Project in space group P2_1/c, lies 27 meV per atom below the crystal. That structure has a formation energy of −2.353 eV per atom and 12.1 Å³ per atom, and is listed with 42 atoms in its primitive cell. On its own mesh of k-points, that structure's gap is 0.4 eV in r²SCAN+U (a full calculation may find another magnetic order, and a gap that differs by about 1 eV).", "Occupations of the d shells' natural orbitals, out of 1 for each spin, with U = 1.7 eV on Mn: Mn4, majority 1.00 × 2, 0.99, 0.98, 0.51 and minority 0.20, 0.10, 0.07, 0.06 × 2; Mn2, majority 1.00 × 3, 0.98, 0.92 and minority 0.10, 0.07, 0.03 × 3; Mn5, majority 1.00, 0.99 × 2, 0.98, 0.42 and minority 0.24, 0.10 × 2, 0.07, 0.06; Mn6, majority 1.00, 0.99 × 2, 0.98, 0.42 and minority 0.23, 0.10, 0.09, 0.07, 0.06. Other sites are left out.", "The electrons with a U may settle in several states, and this is the lowest that a search found in this cell. The orbitals with a U have less symmetry than the starting structure, and the atoms were free to follow.", "The band gap is indirect, from a point near k = (−0.46, 0.35, 0.27) to the zone-boundary point k = (0.5, 0.5, 0.5). At their nearest, the two edges' k-points lie 0.17 Å⁻¹ apart. Both edges of the gap belong to the majority spin. The least direct gap within one spin lies at a point near k = (0.42, 0.42, 0.4). Here k is in the reciprocal axes of the conventional cell."]}, "run_times": {"relaxation_and_ground_state": ["The learned potential PET-OMat, first guess at the structure, which DFT may not use (21 atoms): 21 s on 4 vCPUs (AMD EPYC).", "r²SCAN+U single point, 50 runs (spin-polarised): from 11 s (21 atoms, 36 k-points) to 8.7 min (84 atoms, 96 k-points) on 16 vCPUs, summing to 50 min.", "r²SCAN+U search for the lowest filling of the orbitals (21 atoms, 12 k-points, spin-polarised, light settings): 39 s on 4 vCPUs (AMD EPYC).", "r²SCAN+U search for the lowest filling of the orbitals (84 atoms, 4 k-points, spin-polarised, light settings): 69 s on 16 vCPUs (AMD EPYC).", "r²SCAN+U relaxation, 23 runs (spin-polarised): from 59 s (21 atoms, 75 k-points, 6 steps) to 14 min (84 atoms, 18 k-points, 31 steps) on 16 vCPUs, summing to 99 min.", "r²SCAN+U relaxation (84 atoms, 96 k-points, spin-polarised, 2 steps): 6.1 min on 32 vCPUs (AMD EPYC).", "r²SCAN+U single point with band energies, 2 runs (42 atoms, 72 k-points, spin-polarised): 3.5 min (bands at 85 k-points) and 4.8 min (bands at 157 k-points) on 16 vCPUs (AMD EPYC).", "Together these used 45 vCPU-hours."]}}